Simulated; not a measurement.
{"formula": "BaGa2Bi2", "space_group": "I4/mmm", "property": "plasma frequency and Fermi velocity", "method": {"name": "r²SCAN+rVV10", "program": "The DFT code and BoltzTraP2 26.3.1", "known_error": "In our tests on 28 metals, its plasma frequencies missed the measured ones by 13% in the median and were mostly too high, most of all in the magnets Fe and FeSn, at 1.7 and 2.6 times the measured."}, "notes": ["BoltzTraP2 interpolated the bands from 905 irreducible k-points. The sums over the Fermi surface are at 300 K, without spin–orbit coupling. The plasma frequency is Drude's, unscreened. All electrons are taken to have one mean free path λ, which isn't calculated. Correlations that make electrons heavier are left out."], "caution": "The crystal's structure or ground state is in some doubt; see the notes after the results.", "values": {"plasma_frequency_eV": 5.4, "rms_fermi_velocity_1e5_m_per_s": 10.4, "resistivity_times_mean_free_path_1e-16_ohm_m2": 18.5, "lowest_plasma_frequency_eV": 1.03, "highest_plasma_frequency_eV": 6.58, "resistivity_times_mean_free_path_along_best_axis_1e-16_ohm_m2": 12.6, "resistivity_times_mean_free_path_along_worst_axis_1e-16_ohm_m2": 355}, "structure": {"cell": {"a": 5.436, "c": 9.873}, "sites": [["Ba", "2a", 0, 0, 0], ["Ga", "4e", 0, 0, 0.3709], ["Bi", "4d", 0, 0.5, 0.25]], "relaxed_in": "r²SCAN+rVV10", "starting_structure": "a calculated one from the Alexandria database"}, "ground_state": {"method": "r²SCAN+rVV10", "program": "dft", "energy_above_hull_meV_per_atom": 101, "magnetic_order": "none"}, "notes_on_the_results": {"notes": ["The plasma frequency is 6.58 eV in the ab plane and 1.03 along c, with a root mean square of 5.40. On their own k-mesh, these sums have 0.30 states per eV and atom at the Fermi level.", "The resistivity times λ is 12.6 × 10⁻¹⁶ Ω m² in the ab plane and 355 along c, with a harmonic mean of 18.5.", "The remaining notes are on the crystal's structure and ground state.", "The crystal lies 101 meV per atom above another structure of this formula, one built by analogy with a form of BaGa₂Sb₂, in space group Pnma.", "Spin–orbit coupling takes the ground state's density of states at the Fermi level from 0.30 to 0.37 per eV per atom."]}, "run_times": {"this_property": ["r²SCAN+rVV10 single point with band energies, 2 runs (5 atoms, 288 k-points): 22 s (bands at 66 k-points) and 25 s (bands at 153 k-points) on 4 vCPUs (Intel Xeon).", "r²SCAN+rVV10 single point with band energies, 5 runs (5 atoms, 288 k-points): from 7 s (bands at 330 k-points) to 25 s (bands at 320 k-points) on 16 vCPUs (Intel Xeon), summing to 85 s.", "BoltzTraP2, band interpolation and Boltzmann transport, 4 runs (5 atoms, 4 bands): from 9 s (66 irreducible k-points) to 14 s (905 irreducible k-points) on 4 vCPUs (AMD EPYC), summing to 41 s.", "Together these used 29 vCPU-minutes."]}}